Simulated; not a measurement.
{"formula": "Sc3Co2Pt", "space_group": "P4/mmm", "property": "magnetic moments under pressure", "method": {"name": "r²SCAN, from cells of slightly less and more volume with the shape and atoms relaxed, at 0 K", "program": "dft", "known_error": "In our tests of r²SCAN on three strongly magnetic metals, the net moment's fall with pressure was within 12% of the measured one in two of them, but three times too small in YFe₂, and in 29 crystals whose d ln m/d ln V was 1 or more, another meta-GGA found no magnetic order in half, and typically differed by a factor of two in the rest."}, "notes": ["The values leave out spin–orbit coupling.", "The remaining notes are on the crystal's structure and ground state.", "r²SCAN puts the magnetic metals Cr, Fe and Co too low in energy beside many of their compounds, so one that has been made can seem unstable, most of all where that element is among its competing phases.", "r²SCAN can give a metal moments that are too large, or that the real one lacks, and can choose the wrong order."], "values": {"log_moment_slope_with_log_volume": 1.73, "hydrostatic_bulk_modulus_GPa": 117}, "structure": {"cell": {"a": 3.201, "c": 9.543}, "sites": [["Sc", "1a", 0, 0, 0], ["Sc", "2g", 0, 0, 0.3236], ["Co", "2h", 0.5, 0.5, 0.1668], ["Pt", "1d", 0.5, 0.5, 0.5]], "relaxed_in": "r²SCAN", "starting_structure": "a calculated one from the Alexandria database"}, "ground_state": {"method": "r²SCAN", "program": "dft", "energy_above_hull_meV_per_atom": 13, "magnetic_order": "ferromagnetic"}, "notes_on_the_results": {"notes": ["With 2% less and more volume (steps of 0.02 in ln V), and the shape and atoms relaxed, in the same magnetic order, the pressure changes by +2.43 and −2.23 GPa, which is a bulk modulus of 117 GPa. Each 1% of volume changes a by 0.34% and c by 0.32%.", "The integral of the spin density's size, which is 0.76 μB per atom, changes by −3.48% when squeezed and by +3.46% when stretched, so d ln m/d ln V is 1.73. The net moment changes by +0.014 and −0.016 μB per formula unit."]}, "run_times": {"this_property": ["r²SCAN relaxation in a fixed cell, 5 runs (6 atoms, 968 k-points, spin-polarised): from 9 s to 18 s (both of those: 3 steps) on 16 vCPUs, summing to 59 s."]}}